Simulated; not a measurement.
{"formula": "La2YMgC", "space_group": "P4/mmm", "property": "Bader charges", "method": {"name": "r²SCAN, with Bader's analysis of the density", "program": "our DFT code", "known_error": "In our tests on over 100 crystals, our DFT code's and VASP's mean charges of an element differed by 0.01 e in the median, and by about 0.3 e at most, in perchlorates, where our DFT code's match a calculation with all the electrons."}, "notes": ["A Bader charge is not an oxidation state: in a salt it's usually smaller, and in an alloy it also counts how the atoms share the space.", "Our own script averages the atoms' charges, and gives any maximum of the density on a bond between two like atoms of a non-metal or metalloid to those atoms.", "Electrons between the atoms, as in an electride, count as an atom's unless the density has a maximum there."], "structure": {"cell": {"a": 5.365, "c": 4.916}, "sites": [["La", "2e", 0, 0.5, 0.5], ["Y", "1a", 0, 0, 0], ["Mg", "1c", 0.5, 0.5, 0], ["C", "1b", 0, 0, 0.5]], "relaxed_in": "r²SCAN", "starting_structure": "a calculated one from the Alexandria database"}, "values": {"mean_charges_e": {"La": 1.08, "Y": 1.28, "Mg": -1.27, "C": -2.18}, "mean_basin_volumes_Å3": {"La": 28.9, "Y": 22.4, "Mg": 41.0, "C": 20.3}}, "ground_state": {"method": "r²SCAN", "program": "our DFT code", "energy_above_hull_meV_per_atom": 70, "magnetic_order": "none"}, "run_times": {"this_property": ["Our DFT code, r²SCAN single point with Bader charges (5 atoms, 600 k-points): 12 s on 4 vCPUs (AMD EPYC)."]}}